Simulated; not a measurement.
{"material": "amorphous Lu₀.₆Zr₀.₄O₁.₀₃N₀.₄₄ on GaN", "family": "amorphous insulators on GaN and silicon carbide", "design": {"channel": "GaN", "host": "Lu", "guest": "Zr", "share": 0.4, "nitrogen": 0.3}, "what": "one cell of amorphous Lu₀.₆Zr₀.₄O₁.₀₃N₀.₄₄", "formula": "Lu24Zr16N18O41", "method": "Quenched from the melt with the learned potential PET-MAD, which also gave the vibrations, and relaxed with its cell in r²SCAN (our DFT code). The gap with vibrations is from one snapshot, so its difference from the gap at rest is noisy. A gap is at Γ. It passes over one filled level for every 20 anions, and up to as many empty ones that are spread over fewer than ten atoms. The optical permittivity is from r²SCAN in VASP.", "check_against_measurements": {"summary": "Barriers for holes were compared with 18 photoemission values from three groups, mostly of simple oxides on GaN. A change of insulator within one group's values was 0.63 eV off, against 1.03 eV for predicting no change, but among the metal oxides alone it was hardly better than predicting no change. Barriers for electrons failed the same check (1.6 eV off, no better than no change), and oxynitrides, the interface's own dipole and the other properties are unchecked.", "properties": {"barrier for holes": {"bar": "missed, with an error in a change of 0.63 eV, where 0.5 was allowed and predicting no change gives 1.03", "least_change_taken_as_resolved": "0.65 eV"}}, "failed": {"barrier for electrons": "an error in a change of 1.63 eV, against a bar of 0.50 and 1.60 for predicting no change"}}, "known_limit": "Against 12 measured cases on GaN and SiC, ten of this method's conduction edges were within about 0.8 eV, as often high as low. MgO's was about 3 eV too low, and that of an oxide of Al and Ti 1.5 eV too high. So a change in the barrier for electrons between insulators was no better than predicting none.", "caveats": ["By our own rule, a cell is partly crystallised if its cations' strongest Bragg peak is over half a perfect crystal's. Glassy ones have 0.15 to 0.4 of it, and some lie between.", "The hybrid's gaps of these glasses can miss those of real films by about 2 eV either way. Silica's is 9.9 eV against a measured 8.9 (Afanas'ev and Stesmans, 2000), and MgO's barriers on GaN are 2.3 eV for holes and 0.1 for electrons, against a measured 1.2 and 2.8 (Supardan and colleagues, 2019)."], "quench_ps": 13.8, "partly_crystallised": false, "density_g_cm3": 7.411, "optical_permittivity_zz": 4.518, "gap_ev": {"r2scan": 2.9, "hse06": 3.736, "dielectric_dependent_pbe0": 4.241, "dielectric_dependent_pbe0_with_vibrations": 3.984}, "cations": {"Lu": {"anions_around": 5.542, "median_bond_angstrom": 2.23}, "Zr": {"anions_around": 5.5, "median_bond_angstrom": 2.12}}, "largest_force_left_ev_angstrom": 0.026, "structure_from_learned_potential": {"lattice_angstrom": [[11.374, 0.0, 0.0], [0.0, 11.374, 0.0], [0.0, 0.0, 11.374]], "sites_fractional": [["O", 0.6386, 0.7917, 0.877], ["Lu", 0.5205, 0.269, 0.2522], ["Lu", 0.008, 0.8835, 0.4158], ["O", 0.7081, 0.9918, 0.7336], ["N", 0.5223, 0.545, 0.6188], ["Zr", 0.9373, 0.3796, 0.5985], ["O", 0.0891, 0.6588, 0.8156], ["Lu", 0.2382, 0.7877, 0.2364], ["Zr", 0.2491, 0.0568, 0.3441], ["N", 0.5963, 0.4424, 0.8428], ["Lu", 0.4447, 0.181, 0.5471], ["O", 0.2706, 0.1709, 0.8879], ["O", 0.8481, 0.4273, 0.9763], ["O", 0.0891, 0.1565, 0.1989], ["N", 0.0607, 0.9999, 0.9365], ["Lu", 0.2992, 0.6984, 0.804], ["O", 0.4909, 0.1025, 0.7226], ["O", 0.3855, 0.0184, 0.4666], ["Lu", 0.7566, 0.3528, 0.8303], ["O", 0.1329, 0.3904, 0.2829], ["O", 0.094, 0.4211, 0.9688], ["Lu", 0.0126, 0.5217, 0.3594], ["O", 0.6117, 0.5697, 0.1047], ["O", 0.3869, 0.1493, 0.2604], ["Zr", 0.2193, 0.3763, 0.5685], ["O", 0.9213, 0.0461, 0.6642], ["O", 0.2517, 0.2186, 0.4901], ["N", 0.072, 0.4851, 0.5349], ["Lu", 0.4647, 0.009, 0.1542], ["Zr", 0.021, 0.0043, 0.1159], ["Lu", 0.8269, 0.8578, 0.659], ["Zr", 0.775, 0.8085, 0.9899], ["N", 0.7537, 0.7642, 0.1649], ["O", 0.2521, 0.4926, 0.7283], ["O", 0.2667, 0.7016, 0.6121], ["O", 0.3755, 0.3756, 0.9161], ["O", 0.5427, 0.3159, 0.4325], ["Lu", 0.7767, 0.6841, 0.4581], ["O", 0.8252, 0.986, 0.0422], ["O", 0.1473, 0.618, 0.2505], ["N", 0.6184, 0.3206, 0.0755], ["Zr", 0.4334, 0.4558, 0.7483], ["Lu", 0.0866, 0.1194, 0.6071], ["O", 0.2292, 0.8114, 0.9301], ["Zr", 0.5643, 0.925, 0.4469], ["Lu", 0.7388, 0.9355, 0.251], ["Lu", 0.7633, 0.4473, 0.1356], ["O", 0.8357, 0.4852, 0.4671], ["Lu", 0.8899, 0.0428, 0.8525], ["Zr", 0.951, 0.164, 0.3257], ["O", 0.932, 0.5055, 0.1891], ["Lu", 0.6518, 0.4378, 0.5134], ["O", 0.99, 0.7978, 0.5838], ["N", 0.91, 0.6794, 0.9841], ["Zr", 0.2879, 0.5029, 0.275], ["Zr", 0.4414, 0.6324, 0.477], ["O", 0.9064, 0.2254, 0.4931], ["N", 0.062, 0.8323, 0.1224], ["N", 0.862, 0.2654, 0.1865], ["N", 0.7458, 0.8806, 0.4589], ["Zr", 0.0518, 0.8087, 0.9344], ["Lu", 0.299, 0.8831, 0.5711], ["O", 0.4433, 0.6076, 0.866], ["Zr", 0.9708, 0.5351, 0.8993], ["N", 0.5446, 0.8736, 0.2736], ["Lu", 0.0369, 0.3423, 0.1331], ["O", 0.8891, 0.8559, 0.8419], ["Lu", 0.6212, 0.6326, 0.7702], ["Lu", 0.254, 0.9898, 0.8633], ["Zr", 0.5425, 0.9492, 0.81], ["Lu", 0.4506, 0.198, 0.877], ["Lu", 0.0921, 0.6507, 0.6281], ["Lu", 0.7578, 0.1276, 0.5953], ["N", 0.9144, 0.0024, 0.2775], ["N", 0.4835, 0.0265, 0.9571], ["N", 0.6325, 0.1002, 0.2033], ["O", 0.4037, 0.4139, 0.172], ["Lu", 0.1991, 0.3337, 0.8415], ["O", 0.8945, 0.4751, 0.7497], ["N", 0.6104, 0.6095, 0.3905], ["Zr", 0.5082, 0.4537, 0.0151], ["N", 0.1994, 0.875, 0.3969], ["N", 0.3896, 0.6578, 0.2839], ["O", 0.0804, 0.0728, 0.4274], ["O", 0.7743, 0.1829, 0.8993], ["Lu", 0.9415, 0.6963, 0.1759], ["O", 0.3217, 0.4865, 0.4494], ["O", 0.75, 0.6865, 0.6456], ["O", 0.2778, 0.9661, 0.1863], ["O", 0.3924, 0.8641, 0.7614], ["Zr", 0.7386, 0.1736, 0.0847], ["O", 0.9436, 0.7032, 0.3653], ["O", 0.3704, 0.3053, 0.677], ["Zr", 0.5682, 0.6922, 0.2362], ["O", 0.1992, 0.9955, 0.6849], ["O", 0.6076, 0.0921, 0.4986], ["N", 0.0862, 0.2957, 0.6807], ["O", 0.7472, 0.3131, 0.6411], ["O", 0.4732, 0.7992, 0.5331]]}, "structure_after_r2scan": {"lattice_angstrom": [[11.089, 0.111, -0.076], [0.111, 11.761, 0.189], [-0.076, 0.189, 11.286]], "sites_fractional": [["O", 0.6253, 0.7838, 0.8716], ["Lu", 0.5099, 0.2678, 0.2452], ["Lu", 0.0013, 0.8799, 0.4161], ["O", 0.7089, 0.99, 0.7392], ["N", 0.5281, 0.5477, 0.6171], ["Zr", 0.9356, 0.3774, 0.6], ["O", 0.1022, 0.6579, 0.8228], ["Lu", 0.2403, 0.7901, 0.2381], ["Zr", 0.2422, 0.0634, 0.3533], ["N", 0.5978, 0.4488, 0.8414], ["Lu", 0.4482, 0.1767, 0.5383], ["O", 0.2602, 0.1712, 0.8674], ["O", 0.8406, 0.4438, 0.9769], ["O", 0.0968, 0.1655, 0.2218], ["N", 0.0598, 0.9977, 0.9486], ["Lu", 0.3041, 0.7078, 0.81], ["O", 0.4913, 0.0982, 0.7138], ["O", 0.3868, 0.0167, 0.4677], ["Lu", 0.7604, 0.358, 0.8339], ["O", 0.1431, 0.3992, 0.2993], ["O", 0.0941, 0.4161, 0.9785], ["Lu", 0.0111, 0.5245, 0.366], ["O", 0.602, 0.5692, 0.1045], ["O", 0.3765, 0.1477, 0.2574], ["Zr", 0.2203, 0.3703, 0.5612], ["O", 0.9187, 0.0487, 0.6765], ["O", 0.2494, 0.2101, 0.4864], ["N", 0.0729, 0.4828, 0.5394], ["Lu", 0.4569, 0.0148, 0.15], ["Zr", 0.0718, 0.9994, 0.1281], ["Lu", 0.834, 0.8606, 0.6601], ["Zr", 0.7669, 0.7959, 0.984], ["N", 0.7528, 0.7557, 0.164], ["O", 0.2452, 0.4804, 0.72], ["O", 0.2762, 0.7003, 0.6125], ["O", 0.3761, 0.3665, 0.908], ["O", 0.543, 0.3133, 0.4229], ["Lu", 0.7779, 0.6846, 0.4666], ["O", 0.7708, 0.9644, 0.0232], ["O", 0.1465, 0.624, 0.2531], ["N", 0.6185, 0.3281, 0.0784], ["Zr", 0.4326, 0.4551, 0.7415], ["Lu", 0.0827, 0.1183, 0.6115], ["O", 0.2369, 0.8159, 0.9361], ["Zr", 0.5757, 0.9264, 0.4392], ["Lu", 0.7399, 0.936, 0.22], ["Lu", 0.7617, 0.451, 0.1409], ["O", 0.8344, 0.4845, 0.467], ["Lu", 0.8763, 0.0346, 0.8662], ["Zr", 0.9412, 0.156, 0.3233], ["O", 0.9359, 0.5027, 0.1925], ["Lu", 0.6464, 0.4381, 0.5034], ["O", 0.002, 0.7974, 0.5903], ["N", 0.9184, 0.6772, 0.9867], ["Zr", 0.2902, 0.5105, 0.2782], ["Zr", 0.4394, 0.6416, 0.4776], ["O", 0.9025, 0.2229, 0.4944], ["N", 0.0654, 0.8255, 0.1246], ["N", 0.8621, 0.2718, 0.1909], ["N", 0.7581, 0.877, 0.4588], ["Zr", 0.0542, 0.8079, 0.9415], ["Lu", 0.3006, 0.8818, 0.5712], ["O", 0.4341, 0.596, 0.8731], ["Zr", 0.9755, 0.5368, 0.9051], ["N", 0.5446, 0.8763, 0.2643], ["Lu", 0.0442, 0.3458, 0.1508], ["O", 0.8912, 0.8528, 0.8468], ["Lu", 0.6236, 0.6291, 0.7663], ["Lu", 0.2561, 0.9909, 0.8637], ["Zr", 0.5426, 0.9484, 0.8116], ["Lu", 0.4439, 0.1953, 0.861], ["Lu", 0.0992, 0.641, 0.6328], ["Lu", 0.7566, 0.1362, 0.6035], ["N", 0.9197, 0.0022, 0.2552], ["N", 0.4631, 0.0258, 0.9496], ["N", 0.6253, 0.1051, 0.1967], ["O", 0.3963, 0.4187, 0.1684], ["Lu", 0.1909, 0.3366, 0.841], ["O", 0.906, 0.4704, 0.7524], ["N", 0.614, 0.611, 0.3902], ["Zr", 0.5007, 0.458, 0.0103], ["N", 0.1994, 0.8818, 0.3929], ["N", 0.3902, 0.6632, 0.2873], ["O", 0.068, 0.0622, 0.4365], ["O", 0.7803, 0.1895, 0.9047], ["Lu", 0.946, 0.6921, 0.1785], ["O", 0.327, 0.4928, 0.4537], ["O", 0.7614, 0.6918, 0.6555], ["O", 0.2555, 0.9764, 0.1756], ["O", 0.3951, 0.8646, 0.7577], ["Zr", 0.7347, 0.1888, 0.0875], ["O", 0.9457, 0.7003, 0.3724], ["O", 0.3893, 0.3083, 0.6633], ["Zr", 0.573, 0.6937, 0.2332], ["O", 0.1981, 0.9899, 0.6841], ["O", 0.6164, 0.0881, 0.4929], ["N", 0.0892, 0.2918, 0.6747], ["O", 0.7437, 0.3178, 0.644], ["O", 0.4823, 0.803, 0.527]]}, "run_times": ["r²SCAN and HSE06 on the channel's crystal in our DFT code (4 atoms): 11 s on 16 vCPUs (Intel Xeon).", "melt, quench and vibrations of the glass with PET-MAD, 6 runs (99 atoms): 1,496 to 2,060 s each on 4 vCPUs (AMD EPYC).", "r²SCAN relaxation of the glass in our DFT code, 6 runs (99 atoms): 400 to 1,873 s each on 16 vCPUs (Intel Xeon).", "levels of the glass in our DFT code, once with HSE06 and twice with dielectric-dependent PBE0, 6 runs (99 atoms): 741 to 2,128 s each on 16 vCPUs (Intel Xeon).", "melt and quench of the insulator on the channel with PET-MAD, 10 runs (287 atoms): 1,077 to 1,983 s each on 16 vCPUs (AMD EPYC).", "r²SCAN relaxation of the stack in our DFT code, 10 runs (377 atoms): 534 to 1,652 s each on 16 vCPUs (Intel Xeon)."]}